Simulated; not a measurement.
{"formula": "Sc2MgPt3", "space_group": "P4/mmm", "property": "plasma frequency and Fermi velocity", "method": {"name": "r²SCAN", "program": "The DFT code and BoltzTraP2 26.3.1", "known_error": "In our tests on 28 metals, its plasma frequencies missed the measured ones by 13% in the median and were mostly too high, most of all in the magnets Fe and FeSn, at 1.7 and 2.6 times the measured."}, "notes": ["BoltzTraP2 interpolated the bands from 192 irreducible k-points. The sums over the Fermi surface are at 300 K, without spin–orbit coupling. The plasma frequency is Drude's, unscreened. All electrons are taken to have one mean free path λ, which isn't calculated. Correlations that make electrons heavier are left out."], "values": {"plasma_frequency_eV": 6.72, "rms_fermi_velocity_1e5_m_per_s": 8.31, "resistivity_times_mean_free_path_1e-16_ohm_m2": 9.43, "lowest_plasma_frequency_eV": 6.53, "highest_plasma_frequency_eV": 7.07, "resistivity_times_mean_free_path_along_best_axis_1e-16_ohm_m2": 8.56, "resistivity_times_mean_free_path_along_worst_axis_1e-16_ohm_m2": 9.93}, "structure": {"cell": {"a": 3.266, "c": 9.586}, "sites": [["Sc", "2g", 0, 0, 0.3265], ["Mg", "1a", 0, 0, 0], ["Pt", "1d", 0.5, 0.5, 0.5], ["Pt", "2h", 0.5, 0.5, 0.163]], "relaxed_in": "r²SCAN", "starting_structure": "a calculated one from the Alexandria database"}, "ground_state": {"method": "r²SCAN", "program": "dft", "energy_above_hull_meV_per_atom": 10, "magnetic_order": "none"}, "notes_on_the_results": {"notes": ["The plasma frequency is 6.53 eV in the ab plane and 7.07 along c, with a root mean square of 6.72. On their own k-mesh, these sums have 0.43 states per eV and atom at the Fermi level.", "The resistivity times λ is 9.93 × 10⁻¹⁶ Ω m² in the ab plane and 8.56 along c, with a harmonic mean of 9.43."]}, "run_times": {"this_property": ["r²SCAN single point with band energies, 3 runs (6 atoms, 432 k-points): from 11 s (bands at 84 k-points) to 23 s (bands at 320 k-points) on 4 vCPUs (AMD EPYC), summing to 49 s.", "BoltzTraP2, band interpolation and Boltzmann transport, 2 runs (6 atoms, 4 bands): 10 s (192 irreducible k-points) and 12 s (84 irreducible k-points) on 4 vCPUs (Intel Xeon).", "Together these used 4.7 vCPU-minutes."]}}